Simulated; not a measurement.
{"formula": "LiNiPO4", "space_group": "Pnma", "property": "the electronic and static permittivities, Born charges and optical vibrations at Γ", "method": {"name": "the dielectric response, starting from the crystal as relaxed in r²SCANh", "program": "our DFT code", "run_in": "r²SCAN, with HSE06's ε∞", "as_run": ["A magnet's response isn't set up here in r²SCANh, so the crystal was relaxed again in r²SCAN. Its cell is then 0.5% larger, and its gap on the k-mesh is 2.96 eV."], "in_general": "Perturbation theory gives the electronic permittivity and, except in most magnets, the Born charges. Where it can't take the ground state's functional, another stands in. Harmonic vibrations give the ions' part. Against measurements, r²SCAN's electronic permittivity was typically 5% off (HSE06's 2%), at worst 31% high or 66% low, and the top frequency 3%. Across 120 crystals, r²SCAN's static permittivity was typically 4% off below 20, and 21% above. Our DFT code gives the electrons' response and force constants. A repeat uses VASP. Our own scripts take slopes where runs give only forces or Berry phases, impose symmetry and sum rules, find the modes, and apply Gonze and Lee's formulas.", "caveats": ["Our DFT code calculated the vibrations at Γ and the Born charges in r²SCAN, from the forces and the Berry phases with atoms moved, for the relaxed crystal, in its magnetic order. Perturbation theory here doesn't take that functional with spin, so the electronic permittivity is HSE06's, on the same structure. In our tests HSE06's electronic permittivity was 5% below the measured one in MnO, and 7 to 25% below PBEsol+U's in four oxides."]}, "notes": ["A magnet's response isn't set up here in r²SCANh, so the crystal was relaxed again in r²SCAN. Its cell is then 0.5% larger, and its gap on the k-mesh is 2.96 eV.", "Our DFT code calculated the vibrations at Γ and the Born charges in r²SCAN, from the forces and the Berry phases with atoms moved, for the relaxed crystal, in its magnetic order. Perturbation theory here doesn't take that functional with spin, so the electronic permittivity is HSE06's, on the same structure. In our tests HSE06's electronic permittivity was 5% below the measured one in MnO, and 7 to 25% below PBEsol+U's in four oxides."], "structure": {"cell": {"a": 9.991, "b": 5.831, "c": 4.661}, "sites": [["Li", "4a", 0, 0, 0], ["Ni", "4c", 0.2254, 0.25, 0.484], ["P", "4c", 0.4063, 0.25, 0.9176], ["O", "4c", 0.0495, 0.25, 0.7023], ["O", "4c", 0.4015, 0.25, 0.2432], ["O", "8d", 0.1655, 0.5416, 0.2766]], "relaxed_in": "r²SCANh", "starting_structure": "a measured one from the Crystallography Open Database"}, "values": {"electronic_permittivity": "2.99 (in HSE06, on the structure from r²SCAN)", "static_permittivity": 7.2, "refractive_index": "1.729 (in HSE06, on the structure from r²SCAN)", "birefringence": "0.022 (in HSE06, on the structure from r²SCAN)", "lowest_optical_vibration_at_Γ_in_cm⁻¹": "114 (in r²SCAN)", "highest_vibration_at_Γ_without_the_longitudinal_shift_in_cm⁻¹": "1134 (in r²SCAN)", "highest_vibration_at_Γ_with_the_longitudinal_shift_in_cm⁻¹": 1178}, "notes_on_the_results": {"notes": ["Electronic permittivity ε∞, with the ions held: 3.02 along a, 2.95 along b and 3.00 along c, with a mean of 2.99. Well below the gap and above the vibrations, the mean gives a refractive index of 1.729, and the birefringence is 0.022.", "Born charges in e, as means over directions: Li +1.12 (principal values +0.84, +1.17 and +1.33), Ni +2.17, P +3.48, O1 −1.70 (principal values −2.56, −1.33 and −1.21), O2 −1.66 (principal values −2.51, −1.33 and −1.14), O3 −1.70 (principal values −2.29, −1.71 and −1.11).", "Static permittivity, with the ions free and the cell held: 7.46 along a, 7.07 along b and 6.96 along c, with a mean of 7.16. Of the 4.18 that the ions add to the mean, 0.82 comes from the vibration at 270 cm⁻¹ (kinetic energy 55% Li, 20% O and 15% Ni), 0.65 from that at 228 cm⁻¹ (49% Li, 25% O and 18% Ni) and 0.52 from that at 369 cm⁻¹ (51% Li, 38% O and 11% Ni). The polar vibrations' mean frequency, weighted by what each adds and taken over inverse squares, is 323 cm⁻¹. That leaves out those under 225 cm⁻¹, which together add only 0.08.", "Optical vibrations at Γ, without the longitudinal shift, run from 114 to 1134 cm⁻¹, and number 81. The lowest one's kinetic energy is 53% Ni, 35% O and 12% P, and the highest one's 56% O and 42% P. With the field that a long polar wave brings, the highest frequency in any direction is 1178 cm⁻¹.", "For comparison, the crystal was relaxed again and calculated wholly in PBEsol, with a U of 6.2 eV on Ni. Its volume there is 0.8% larger. That gives a mean electronic permittivity of 3.25 and a static one of 7.65, with the lowest vibration at 110 cm⁻¹."]}, "run_times": {"this_calculation": ["Our DFT code, r²SCAN single point (28 atoms, 36 k-points, spin-polarised): 26 s on 4 vCPUs (AMD EPYC).", "Our DFT code, r²SCAN single point (28 atoms, 144 k-points, spin-polarised): 26 s on 16 vCPUs (Intel Xeon).", "Our DFT code, r²SCAN relaxation (28 atoms, 36 k-points, spin-polarised, 6 steps): 17 s on 16 vCPUs (AMD EPYC).", "Our DFT code, r²SCAN single point with band energies, 2 runs (28 atoms, 144 k-points, spin-polarised): 20 s (bands at 19 k-points) and 58 s (bands at 72 k-points) on 16 vCPUs.", "Our DFT code, r²SCAN finite-difference Γ-point phonons with their ground state (28 atoms, 36 k-points, spin-polarised): 23 min on 16 vCPUs (AMD EPYC).", "Our DFT code, r²SCAN single point with Berry-phase polarisation, 26 runs (28 atoms, 60 k-points, spin-polarised): 45 s to 2.2 min each on 16 vCPUs, summing to 38 min.", "Our DFT code, HSE06 single point (28 atoms, 12 k-points, spin-polarised): 47 s on 16 vCPUs (Intel Xeon).", "Our DFT code, HSE06 DFPT permittivity and Born charges with their ground state (28 atoms, 12 k-points, spin-polarised): 8.7 min on 16 vCPUs (AMD EPYC).", "Our DFT code, PBEsol+U single point (28 atoms, 36 k-points, spin-polarised): 18 s on 4 vCPUs (AMD EPYC).", "Our DFT code, PBEsol+U single point (28 atoms, 144 k-points, spin-polarised): 29 s on 16 vCPUs (Intel Xeon).", "Our DFT code, PBEsol+U relaxation (28 atoms, 36 k-points, spin-polarised, 6 steps): 39 s on 16 vCPUs (AMD EPYC).", "Our DFT code, PBEsol+U single point with band energies, 2 runs (28 atoms, 144 k-points, spin-polarised): 28 s (bands at 72 k-points) and 33 s (bands at 25 k-points) on 16 vCPUs.", "Our DFT code, PBEsol+U DFPT Γ-point phonons, permittivity and Born charges with their ground state (28 atoms, 36 k-points, spin-polarised): 32 min on 16 vCPUs (Intel Xeon).", "Together these used 29 vCPU-hours."]}}